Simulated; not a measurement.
{"formula": "La2NiGa7", "space_group": "P4mm", "property": "relaxed structure and formation energy", "method": {"name": "r²SCAN", "program": "dft", "known_error": "On alloys and other crystals with few anions or none in our tests, it missed measured formation enthalpies by 0.05 eV per atom and volumes by 1.5% on average. Its competing phases and elements may have used any of our builds. Put on one zero, their energies agreed within 0.13 meV per atom in nine of ten, but about one magnetic run in fifty ended in another state."}, "notes": ["A learned potential took the relaxation's first steps, and DFT finished it. No distortion of lower symmetry was looked for, except any that an order of spins or orbitals brings, so the crystal may be unstable against one.", "The hull is built from a list of measured and predicted phases of these elements, in the same method. Most of those were relaxed by a learned potential and then loosely by DFT, which in a few left the potential's cell as it was.", "In our tests the cohesive energies of 22 transition metals missed by 0.4 eV per atom on average, and a compound carries its elements' errors in proportion.", "The states at the Fermi level are averaged over about 0.1 eV.", "A label such as La1 counts that element's sites, in the structure's order.", "The formation energy is relative to double hcp La, ferromagnetic fcc Ni and α-Ga."], "structure": {"cell": {"a": 4.332, "c": 10.359}, "sites": [["La", "1a", 0, 0, 0], ["La", "1b", 0.5, 0.5, 0.4844], ["Ni", "1a", 0, 0, 0.3486], ["Ga", "1a", 0, 0, 0.5754], ["Ga", "1b", 0.5, 0.5, 0.1023], ["Ga", "1b", 0.5, 0.5, 0.8627], ["Ga", "2c", 0.5, 0, 0.2482], ["Ga", "2c", 0.5, 0, 0.7284]], "relaxed_in": "r²SCAN", "before_relaxation": {"source": "a guess, made by putting other elements into another crystal's structure, and relaxing or resizing it with learned potentials", "space_group": "P4mm", "cell": {"a": 4.314, "c": 10.437}, "sites": [["La", "1a", 0, 0, 0], ["La", "1b", 0.5, 0.5, 0.4829], ["Ni", "1a", 0, 0, 0.3514], ["Ga", "1a", 0, 0, 0.5775], ["Ga", "1b", 0.5, 0.5, 0.1023], ["Ga", "1b", 0.5, 0.5, 0.8646], ["Ga", "2c", 0.5, 0, 0.2484], ["Ga", "2c", 0.5, 0, 0.7295]]}}, "values": {"formation_energy_eV_per_atom": -0.641, "energy_above_hull_meV_per_atom": 15, "cohesive_energy_eV_per_atom": 3.88, "band_gap_eV": 0.0, "states_at_fermi_level_per_eV_per_atom": 0.22, "unenhanced_sommerfeld_coefficient_mJ_per_K2_per_mol_of_atoms": 0.51, "density_g_per_cm3": 7.04, "volume_Å3_per_atom": 19.44, "magnetic_order": "none", "dimensions_of_bonding": 3, "is_polar": true, "nearest_neighbours_Å": {"Ni–Ga": 2.35, "Ga–Ga": 2.48, "La–Ga": 3.21}, "neighbours": {"La1": "16 Ga at 3.24 to 3.55 Å", "La2": "12 Ga (4 at 3.21, 4 at 3.27 and 4 at 3.33 Å) and 4 Ni at 3.37 Å", "Ni": "5 Ga (1 at 2.35 and 4 at 2.40 Å) and 4 La at 3.37 Å", "Ga1": "1 Ni at 2.35 Å, 4 Ga at 2.68 Å and 4 La at 3.21 Å", "Ga2": "5 Ga (1 at 2.48 and 4 at 2.64 Å) and 4 La at 3.24 Å", "Ga3": "5 Ga (1 at 2.48 and 4 at 2.57 Å) and 4 La at 3.38 Å", "Ga4": "2 Ni at 2.40 Å, 6 Ga (2 at 2.64 and 4 at 3.06 Å) and 4 La (2 at 3.27 and 2 at 3.36 Å)", "Ga5": "8 Ga (2 at 2.57, 2 at 2.68 and 4 at 3.06 Å) and 4 La (2 at 3.33 and 2 at 3.55 Å) [distorted cuboctahedron]"}, "lowest_mixture_of_other_formulas": [{"formula": "La3NiGa10", "space_group": "Pmmm", "share_of_atoms": 0.84, "formation_energy_eV_per_atom": -0.663, "structure_is_by_analogy": true}, {"formula": "Ni2Ga3", "space_group": "P-3m1", "share_of_atoms": 0.1, "formation_energy_eV_per_atom": -0.426, "structure_is_from": "the Materials Project"}, {"formula": "LaGa2", "space_group": "P6/mmm", "share_of_atoms": 0.06, "formation_energy_eV_per_atom": -0.819, "structure_is_from": "the Materials Project"}], "energy_above_that_mixture_meV_per_atom": 8}, "notes_on_the_results": {"notes": ["The crystal lies 15 meV per atom above another structure of this formula, one built by analogy with a form of La₂NiAl₇, in space group I4_1md. That structure has a formation energy of −0.656 eV per atom and 19.5 Å³ per atom, and is listed with 20 atoms in its primitive cell. On its own mesh of k-points, that structure's gap is zero in r²SCAN.", "The relaxed crystal is itself among the listed phases, one built by analogy with a form of Pr₂NiGa₇.", "No lower state came from starting with parallel spins."]}, "run_times": {"relaxation_and_ground_state": ["The learned potential PET-OMat, first guess at the structure, which DFT may not use (10 atoms): 7 s on 4 vCPUs (Intel Xeon).", "r²SCAN single point, 5 runs (10 atoms): from 13 s (64 k-points, spin-polarised) to 38 s (432 k-points) on 4 vCPUs, summing to 1.7 min.", "r²SCAN relaxation (10 atoms, 196 k-points, 5 steps): 20 s on 4 vCPUs (AMD EPYC).", "r²SCAN relaxation (10 atoms, 432 k-points, 4 steps): 15 s on 16 vCPUs (AMD EPYC).", "r²SCAN single point with band energies (10 atoms, 256 k-points, bands at 115 k-points): 14 s on 16 vCPUs (AMD EPYC).", "Together these used 16 vCPU-minutes."]}}